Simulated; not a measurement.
{"formula": "Ca3Pd2In3", "space_group": "P-62m", "property": "plasma frequency and Fermi velocity", "method": {"name": "r²SCAN", "program": "The DFT code and BoltzTraP2 26.3.1", "known_error": "In our tests on 28 metals, its plasma frequencies missed the measured ones by 13% in the median and were mostly too high, most of all in the magnets Fe and FeSn, at 1.7 and 2.6 times the measured."}, "notes": ["BoltzTraP2 interpolated the bands from 612 irreducible k-points. The sums over the Fermi surface are at 300 K, without spin–orbit coupling. The plasma frequency is Drude's, unscreened. All electrons are taken to have one mean free path λ, which isn't calculated. Correlations that make electrons heavier are left out."], "structure": {"cell": {"a": 7.512, "c": 3.999}, "sites": [["Ca", "3f", 0.4081, 0, 0], ["Pd", "2d", "1/3", "2/3", 0.5], ["In", "3g", 0.7558, 0, 0.5]], "relaxed_in": "r²SCAN", "starting_structure": "a calculated one from the Alexandria database"}, "values": {"plasma_frequency_eV": 4.4, "rms_fermi_velocity_1e5_m_per_s": 6.17, "resistivity_times_mean_free_path_1e-16_ohm_m2": 19.2, "lowest_plasma_frequency_eV": 3.58, "highest_plasma_frequency_eV": 5.7, "resistivity_times_mean_free_path_along_best_axis_1e-16_ohm_m2": 11.4, "resistivity_times_mean_free_path_along_worst_axis_1e-16_ohm_m2": 29.2}, "ground_state": {"method": "r²SCAN", "program": "dft", "energy_above_hull_meV_per_atom": 83, "magnetic_order": "none"}, "notes_on_the_results": {"notes": ["The plasma frequency is 3.58 eV in the ab plane and 5.70 along c, with a root mean square of 4.40. On their own k-mesh, these sums have 0.48 states per eV and atom at the Fermi level.", "The resistivity times λ is 29.2 × 10⁻¹⁶ Ω m² in the ab plane and 11.4 along c, with a harmonic mean of 19.2."]}, "run_times": {"this_property": ["r²SCAN single point with band energies, 2 runs (8 atoms, 270 k-points): 29 s (bands at 49 k-points) and 65 s (bands at 108 k-points) on 4 vCPUs (Intel Xeon).", "r²SCAN single point with band energies, 5 runs (8 atoms, 270 k-points): from 17 s (bands at 228 k-points) to 30 s (bands at 612 k-points) on 16 vCPUs (Intel Xeon), summing to 2.0 min.", "BoltzTraP2, band interpolation and Boltzmann transport, 4 runs (8 atoms, 5 bands): from 6 s (49 irreducible k-points) to 9 s (612 irreducible k-points) on 4 vCPUs (AMD EPYC), summing to 27 s.", "Together these used 40 vCPU-minutes."]}}